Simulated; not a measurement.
{"formula": "MnPt3", "space_group": "Cmmm", "property": "orbital make-up of the electronic states", "method": {"name": "r²SCAN, with Löwdin's projections of the states", "program": "our DFT code", "known_error": "In our tests on 61 crystals, our DFT code and VASP agreed within 0.05 eV on a centre and 1 point on a share nine times in ten, but another choice of orbitals often changes a share by 10 to 60% of itself, and typically moves a centre by 0.1 eV, or by 0.3 for an early metal's d and 0.7 for a metal's p."}, "notes": ["Our DFT code projects the states on free atoms' orbitals, made orthogonal by Löwdin's method, and our own script averages over energy, so counts and shares are approximate.", "A shell's centre is the mean energy of the middle 80% of its filled states, over all its element's atoms, and its marks are the means around their 10% and 90% points. Its count includes its share of the bonds, so a formally empty shell has one too.", "Energies are from the Fermi level, and states are counted down to −12 eV. A shell may have gaps between its marks, so its centre is a mean and needn't be a level. Weight in a distant band can pull a mark far out, and the centre too.", "Densities of states are of both spins, and are converged to about 5%, except beside narrow peaks and in dips. Those at the Fermi level are averaged over about 0.1 eV, so beside a steep edge they take in its tail.", "The rest of the states lies in shells that aren't named, such as most elements' outer s, or in no orbital, as between the atoms. Most metals' empty p shells aren't projected on, so their neighbours' counts and shares take in part of that weight.", "These states are calculated without spin–orbit coupling, which would split Pt 5d.", "The remaining notes are on the crystal's structure and ground state.", "A non-collinear magnetic order, of which none was calculated, may be lower.", "r²SCAN can give a metal moments that are too large, or that the real one lacks, and can choose the wrong order."], "structure": {"cell": {"a": 5.554, "b": 7.694, "c": 2.818}, "sites": [["Mn", "2a", 0, 0, 0], ["Pt", "2b", 0.5, 0, 0], ["Pt", "4f", 0.25, 0.25, 0.5]], "relaxed_in": "r²SCAN", "starting_structure": "a calculated one from the Alexandria database"}, "values": {"filled_shells": {"Mn 3d": {"electrons_per_atom": 5.5, "centre_eV": -3.19, "lower_mark_eV": -5.3, "upper_mark_eV": -1.3}, "Pt 5d": {"electrons_per_atom": 9.0, "centre_eV": -3.54, "lower_mark_eV": -6.1, "upper_mark_eV": -1.0}}, "states_at_the_fermi_level_per_eV_per_atom": 0.8, "mean_states_per_eV_per_atom_in_ranges_from_the_fermi_level": {"−1.5 to 0 eV": 0.97, "−0.3 to 0 eV": 0.8, "0 to 0.3 eV": 0.68, "0 to 1.5 eV": 0.49}, "shares_at_the_fermi_level_percent": {"Pt 5d": 81, "Mn 3d": 6, "the rest": 13}, "states_at_the_fermi_level_per_eV_per_atom_of_its_element": {"Mn 3d": 0.19, "Pt 5d": 0.87}}, "ground_state": {"method": "r²SCAN", "program": "our DFT code", "energy_above_hull_meV_per_atom": 59, "magnetic_order": "antiferromagnetic"}, "notes_on_the_results": {"notes": ["Within 1.5 eV of the Fermi level the density of states, per eV and atom and averaged over about 0.1 eV, is highest (1.56) at −1.15 eV. Within 1.5 eV of the Fermi level it is lowest (0.37) at +1.00 eV.", "The remaining notes are on the crystal's structure and ground state.", "The crystal lies 59 meV per atom above another structure of this formula, a measured one (COD 1523341) in space group Pm-3m."]}, "run_times": {"this_property": ["Our DFT code, r²SCAN single point with density of states (8 atoms, 448 k-points, 2,700-point k-mesh for the density of states, spin-polarised): 38 s on 16 vCPUs (AMD EPYC)."]}}